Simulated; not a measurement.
{"formula": "RbOsF8", "space_group": "P4/nmm", "property": "band gap", "method": {"name": "HSE06, without phonons or spin–orbit coupling", "program": "dft", "known_error": "In our one test on a magnet of a 4d or 5d metal HSE06's gap was about 2 eV wider than the measured one, and in 44 magnetic insulators of 3d metals it missed by 0.7 eV on average."}, "notes": ["Whether the gap is direct is judged in the zone of the magnetic cell, which is twice as large as the crystal's primitive cell and folds its bands.", "Excitations within a partly filled d shell can absorb light far below this gap.", "Spin–orbit coupling, which is left out, may change this gap.", "An atomic sphere holds only a third to three quarters of a 4d or 5d ion's spin.", "The remaining notes are on the crystal's structure and ground state.", "The magnetic orders were compared without spin–orbit coupling, which is strong on Os, and can change which is lowest.", "r²SCAN can choose the wrong magnetic order, or give one to a crystal that really has none."], "values": {"band_gap_eV": 2.89, "gap_type": "direct", "least_direct_gap_eV": 2.89, "band_gap_with_spin_orbit_eV": null, "sizes_of_the_largest_moments_within_atomic_spheres_μB": {"Os": 0.51}}, "structure": {"origin_choice": 2, "cell": {"a": 7.535, "c": 4.997}, "sites": [["Rb", "2a", 0.75, 0.25, 0], ["Os", "2c", 0.25, 0.25, 0.3843], ["F", "8i", 0.25, 0.036, 0.5833], ["F", "8j", 0.0993, 0.0993, 0.178]], "relaxed_in": "r²SCAN", "starting_structure": "a guess, made by putting other elements into another crystal's structure, and relaxing or resizing it with learned potentials"}, "ground_state": {"method": "r²SCAN", "program": "dft", "energy_above_hull_meV_per_atom": 0, "band_gap_eV": 1.42, "band_gap_with_spin_orbit_eV": 1.36, "magnetic_order": "antiferromagnetic"}, "notes_on_the_results": {"notes": ["HSE06 with spin–orbit coupling isn't set up here for magnets. The change that the coupling makes in r²SCAN would leave a gap of 2.84 eV, but what it does to this partly filled shell there needn't hold in HSE06."]}, "run_times": {"this_property": ["HSE06 single point with band energies (40 atoms, 3×3×3 k-mesh, bands at 6 k-points, spin-polarised): 89 s on 32 vCPUs (Intel Xeon)."]}}